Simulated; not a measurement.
{"formula": "KBa3IrO6", "space_group": "R-3c", "property": "electric field gradients and quadrupole couplings", "method": {"name": "r²SCAN", "program": "dft", "known_error": "These runs use the DFT code's usual PAW data, as the ground state did."}, "notes": ["The gradients are for atoms at rest. Vzz is the tensor's principal value of largest size. A coupling is the size of eQVzz/h, for the isotope's tabulated quadrupole moment Q (Stone, IAEA, INDC(NDS)-0833, 2021).", "Spin–orbit coupling is left out, which can move the gradients at and beside Ir. In our tests it moved some heavy elements' by next to nothing, and Bi's in Bi₂Se₃ by over half.", "The gradient at Ir depends on how its open d shell is filled, which spin–orbit coupling, left out here, can change. In our tests on four salts of Fe with nearly degenerate d orbitals, the splittings were mostly 1.6 to 3 times too large.", "The remaining notes are on the crystal's structure and ground state.", "With spin–orbit coupling a gap in r²SCAN is usually too narrow, so it needn't be nearer the real one than the gap without.", "The magnetic orders were compared without spin–orbit coupling, which is strong on Ir, and can change which is lowest.", "r²SCAN can choose the wrong magnetic order, or give one to a crystal that really has none."], "caution": "The crystal's structure or ground state is in some doubt; see the notes after the results.", "values": {"sites": {"K": {"Vzz_1e21_V_per_m2": -7.3, "asymmetry": 0.0, "isotope": "39K", "quadrupole_coupling_size_MHz": 10.6, "highest_NQR_line_MHz": 5.32}, "Ba": {"Vzz_1e21_V_per_m2": -18.4, "asymmetry": 0.15, "isotope": "137Ba", "quadrupole_coupling_size_MHz": 105, "highest_NQR_line_MHz": 52.6}, "Ir": {"Vzz_1e21_V_per_m2": 23.2, "asymmetry": 0.21, "Vzz_axis": "at 15° to its shortest bond (to O)", "isotope": "191Ir", "quadrupole_coupling_size_MHz": 458, "highest_NQR_line_MHz": 231}, "O": {"Vzz_1e21_V_per_m2": 9.66, "asymmetry": 0.5, "isotope": "17O", "quadrupole_coupling_size_MHz": 5.98, "highest_NQR_line_MHz": 1.72}}}, "structure": {"cell": {"a": 10.089, "c": 12.678}, "sites": [["K", "6a", 0, 0, 0.25], ["Ba", "18e", 0.3595, 0, 0.25], ["Ir", "6b", 0, 0, 0], ["O", "36f", 0.0185, 0.1721, 0.4095]], "relaxed_in": "r²SCAN", "starting_structure": "a guess, made by putting other elements into another crystal's structure, and relaxing or resizing it with learned potentials"}, "ground_state": {"method": "r²SCAN", "program": "dft", "energy_above_hull_meV_per_atom": 0, "magnetic_order": "antiferromagnetic"}, "notes_on_the_results": {"notes": ["By Löwdin's projections in the DFT code, Ir's d orbitals hold 6.82 electrons, and dxy + dx²−y² − (dxz + dyz)/2 − dz² is +0.48, with z along the axis of Vzz. These counts move charge from anions to cations, so they compare only between sites with like neighbours, and to about 0.03 electron. A positive imbalance makes Vzz more positive, but uneven p orbitals, which aren't counted, often outweigh it.", "The gradient at Ir is less sure than the known error says.", "The gradients are those of the magnetic state, whose order, uneven filling of the orbitals or slight distortion can give a site a gradient or an asymmetry that the structure's symmetry forbids. Where it makes a site's atoms differ, the largest is given. Vzz runs from −18.4 to −17.2 at Ba and from +7.10 to +9.66 at O. An NQR line leaves out the hyperfine field of that order, which would split it.", "The remaining notes are on the crystal's structure and ground state.", "In its magnetic order, a distortion strains the crystal by up to 0.3% and shifts atoms by up to 0.06 Å, which is averaged out in the structure that is given.", "The ground state's band edges weren't searched for again with spin–orbit coupling, so its gap with that may be too wide.", "Without a U, the gap in r²SCAN of a compound with moments on an open d shell can be several times too narrow.", "By the formula's charges, its Ir has four 5d electrons, and in an octahedron spin–orbit coupling usually leaves such an ion with no moment (J = 0). So the real crystal may well have no moments on Ir, and no order of them. In our tests K₂OsBr₆ and Ba₂YIrO₆ kept their moments even with the coupling, though both are really non-magnetic (Warzanowski et al., doi:10.1103/PhysRevB.108.125120, 2023; and Hammerath et al., arXiv:1707.06027, 2017)."]}, "run_times": {"this_property": ["r²SCAN single point with electric field gradients (44 atoms, 128 k-points, spin-polarised): 3.9 min on 16 vCPUs (Intel Xeon).", "r²SCAN single point (44 atoms, 128 k-points, spin-polarised): 5.5 min on 16 vCPUs (Intel Xeon).", "Together these used 2.5 vCPU-hours."]}}